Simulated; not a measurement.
{"formula": "CsSbF4", "space_group": "Pbam", "property": "point defect", "of": {"defect": "interstitial H"}, "method": {"name": "r²SCAN supercell at one k-point, searched from several starting structures in PBEsol, relaxed in VASP, given its energies by single points in our DFT code, corrected for its size, and set against HSE06's band edges", "program": "VASP 6.6.1 for the supercells' structures, with our DFT code for their energies, our DFT code for the band edges and the permittivity, and pydefect 0.10.1 for the correction", "known_error": "Hydrogen's levels were 0.07 eV from measured ones on average in eight semiconductors, though in wide gaps it came out deep where a shallow state is also seen; formation energies were 0.5 eV off for Schottky and Frenkel pairs, nearly all in halides, and a like calculation of neutral oxygen vacancies was 0.8 eV off. All those tests but the oxygen vacancies' had VASP's energies for the supercells, and not our DFT code's. The cells weren't relaxed again in our DFT code, which would usually change the energies only slightly."}, "notes": ["Charges from +1 to −1 were calculated, in a supercell of 96 atoms whose images lie 11.5 Å apart. There, at one mean-value k-point, away from Γ, VASP relaxed eleven defect structures with PBEsol, and then, with r²SCAN, the best at each charge that the defect held. A relaxation stops, often at its first step in the second functional, once it is predicted to gain under 4 meV more in the first or 8 meV in the second, and that gain is counted. One that runs out of steps may have up to 50 meV left. The size correction (after Kumagai and Oba) uses a static permittivity of 7.0 to 15.1 by axis.", "Only its likeliest places were calculated, so a lower one may have been missed. Only the nearest neighbours are listed, so longer bonds may be left out. HSE06 often makes so wide a gap too narrow, by a few tenths of an eV or, in the widest, by over 2 eV, so levels may lie further from one edge or both than is given, and one just inside the true gap may be missed. The edges' error also passes into the formation energies of charged states, and of those with a shallow or localised carrier.", "The remaining notes are on the crystal's structure and ground state.", "The gap of a halide in r²SCAN is typically 25 to 35% too narrow, by our tests."], "structure": {"cell": {"a": 9.619, "b": 15.702, "c": 6.342}, "sites": [["Cs", "4g", 0.0914, 0.1155, 0], ["Cs", "4h", 0.1384, 0.7624, 0.5], ["Sb", "4g", 0.0292, 0.3712, 0], ["Sb", "4h", 0.2129, 0.499, 0.5], ["F", "4g", 0.112, 0.7182, 0], ["F", "4h", 0.1627, 0.0966, 0.5], ["F", "8i", 0.1106, 0.2949, 0.2236], ["F", "8i", 0.1237, 0.5857, 0.2442], ["F", "8i", 0.1596, 0.9524, 0.2796]], "relaxed_in": "r²SCAN", "starting_structure": "a measured one from the Crystallography Open Database"}, "values": {"host_band_gap_eV": 5.84, "stable_charges": [1, -1], "transition_levels": [{"charges": "+1/-1", "above_valence_band_eV": 3.27, "below_conduction_band_eV": 2.57}], "formation_energy_with_fermi_level_at_valence_band_top_eV": {"+1": -1.53, "0": 2.59, "-1": 5.01}, "formation_energy_with_fermi_level_in_mid_gap_eV": 1.39, "growth_for_these_energies": {"favours_the_defect": "most", "chemical_potentials_from_elements_at_0_K_eV": {"H": -0.71}, "in_equilibrium_with": ["H₂ gas at 1000 K and 1 bar"]}}, "ground_state": {"method": "r²SCAN", "program": "our DFT code", "energy_above_hull_meV_per_atom": 0, "magnetic_order": "none"}, "notes_on_the_results": {"notes": ["Aligned by the mean electrostatic potential, HSE06's valence-band top lies 0.54 eV below r²SCAN's, and its conduction-band bottom 0.23 eV above r²SCAN's, whose gap is 5.07 eV with the supercell's settings. These values leave out spin–orbit coupling, which narrows the ground state's gap by 0.06 eV. Unless it is said below, a deep level stays put while those edges move, so its depth changes by that edge's shift.", "The formation energies and levels are from single points in our DFT code with r²SCAN, at the same k-point, on the structures that VASP relaxed: the perfect cell's and the defect's at charges of +1, 0 and −1. The elements' energies are our DFT code's too, as the chemical potentials are. The structures, the spins and the orbitals that decide which states count are VASP's. So are r²SCAN's own gap and band edges above.", "The level (+1/−1) takes more than one electron at once (negative U), and there the charge 0 lies 0.85 eV higher.", "At a charge of +1, it has 2 F at 1.14 Å, and one F atom has moved 0.8 Å towards it. At a charge of −1, it has 1 Sb at 1.70 Å, and 3 F atoms have moved 0.9 Å off their sites.", "H₂ is taken as no richer than at 1000 K and 1 bar, and all else is at 0 K. Steam and hydrogen's other gaseous compounds are counted only as solids at 0 K, so in a crystal that hydrogen reduces easily the true formation energy is higher. With the Fermi level less than 1.53 eV above the valence-band top, or less than 0.83 eV below the conduction-band bottom, its energy is below zero, so it would form until it had pushed the Fermi level back."]}, "run_times": {"this_property": ["Our DFT code, r²SCAN single point (48 atoms, 12 k-points): 34 s on 4 vCPUs (Intel Xeon).", "Our DFT code, HSE06 single point with band energies (48 atoms, 6 k-points, bands at 3 k-points): 5.5 min on 32 vCPUs (Intel Xeon).", "Our DFT code, r²SCAN single point with band energies (48 atoms, 30 k-points, bands at 4 k-points): 24 s on 16 vCPUs (Intel Xeon).", "Our DFT code, r²SCAN DFPT Γ-point phonons, permittivity and Born charges with their ground state (48 atoms, 12 k-points, further k-points of its own for the field's response): 5.9 min on 16 vCPUs (Intel Xeon).", "pydefect, finite-size charge corrections, 11 runs: 2 to 7 s each on 4 vCPUs, summing to 28 s.", "Our DFT code, r²SCAN single point, 4 runs (1 k-point): from 49 s (96 atoms) to 2.4 min (97 atoms, charged cell) on 4 vCPUs (Intel Xeon), summing to 6.6 min.", "Its runs, timed or not, include those on the perfect crystal, and any on an element, but not those behind its hull of competing phases."]}}